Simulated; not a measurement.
{"material": "amorphous Ga₂₀Ge₁₆S₅₀Se₁₄", "nominal_atomic_percent": {"Ga": 20.0, "Ge": 16.0, "S": 50.0, "Se": 14.0}, "how_its_cells_were_made": "A learned potential (a NEP) cooled 6 melts of about 100 atoms (starting temperature 1200 K) at 0.7 K/ps, under 0.3 GPa, and another, PET-MAD, annealed them. VASP, in r²SCAN+rVV10 without spin, then relaxed each glass's atoms and volume at 0 K. The melts were cooled under a load, which was chosen to bring six trial glasses near their measured densities. So fast a quench leaves more disorder than a real glass has, and the composition may really crystallise or unmix.", "cell": "Number 3 of 6. One cell's values scatter about the glass's.", "atoms_in_the_cell": {"Ga": 20, "Ge": 16, "S": 50, "Se": 14}, "structure": {"method": "A learned potential's quench, last relaxed in r²SCAN+rVV10 by our DFT code.", "cubic_cell_side_angstrom": 13.651, "positions_angstrom": {"Ga": [[4.7, 4.34, 9.09], [11.39, 5.21, 8.18], [8.81, 11.51, 10.36], [1.06, 1.31, 8.94], [13.1, 6.6, 5.34], [4.22, 0.47, 13.48], [4.18, 7.3, 9.24], [9.84, 10.78, 2.87], [12.86, 2.87, 4.27], [3.09, 6.5, 2.07], [1.07, 9.65, 9.89], [12.27, 11.49, 11.76], [5.63, 9.79, 11.55], [7.94, 4.46, 8.44], [7.09, 8.82, 8.28], [3.22, 11.15, 4.2], [1.25, 0.39, 5.23], [7.38, 12.66, 13.56], [3.66, 12.57, 6.74], [7.2, 12.61, 7.1]], "Ge": [[6.14, 5.55, 1.83], [3.04, 1.94, 11.34], [0.55, 6.96, 8.35], [11.66, 13.5, 8.66], [7.64, 2.31, 5.84], [6.2, 3.17, 3.55], [6.95, 9.78, 4.86], [6.98, 6.49, 11.19], [12.01, 3.27, 0.18], [2.38, 11.17, 12.34], [1.3, 8.76, 3.24], [11.43, 13.5, 4.93], [0.56, 4.5, 1.98], [10.04, 9.36, 13.54], [9.23, 5.63, 0.12], [10.4, 0.55, 12.31]], "S": [[9.0, 9.22, 4.29], [13.17, 5.36, 9.47], [2.04, 7.49, 10.01], [1.12, 7.45, 1.47], [4.5, 5.92, 7.54], [5.13, 9.39, 9.33], [8.02, 6.86, 9.21], [5.41, 2.18, 5.44], [11.05, 2.02, 5.22], [3.27, 2.63, 13.42], [8.41, 10.76, 8.23], [9.88, 12.95, 3.43], [13.01, 12.17, 9.77], [4.77, 0.57, 11.27], [12.53, 1.86, 8.44], [6.03, 3.36, 1.32], [6.82, 11.84, 11.42], [8.6, 0.77, 7.1], [1.17, 2.61, 5.26], [3.98, 9.82, 13.07], [13.24, 8.76, 4.59], [1.14, 0.82, 11.14], [13.36, 12.89, 4.07], [11.09, 6.37, 6.36], [4.77, 6.81, 0.67], [4.82, 5.92, 11.0], [11.67, 2.32, 11.87], [1.34, 6.12, 6.47], [10.15, 3.89, 1.2], [9.74, 0.02, 10.11], [7.17, 8.34, 12.34], [8.18, 4.43, 6.25], [2.59, 4.43, 2.77], [6.63, 11.94, 5.02], [11.61, 12.76, 13.46], [5.66, 13.17, 1.24], [8.51, 0.95, 13.32], [7.8, 4.73, 12.28], [12.64, 5.09, 3.56], [10.4, 10.12, 11.33], [3.12, 10.43, 6.32], [1.54, 13.34, 7.44], [11.2, 12.3, 6.86], [1.77, 10.76, 2.52], [8.23, 2.34, 3.68], [2.64, 3.24, 9.55], [5.69, 5.31, 3.99], [3.41, 13.4, 4.52], [6.41, 8.19, 6.26], [6.46, 3.08, 9.35]], "Se": [[11.57, 9.61, 1.62], [2.65, 11.46, 10.02], [2.01, 13.02, 0.07], [3.54, 7.86, 4.17], [9.97, 3.94, 9.48], [0.32, 9.82, 12.32], [5.0, 9.51, 3.19], [10.53, 7.19, 12.59], [8.17, 10.54, 0.96], [5.27, 13.44, 8.18], [8.24, 6.63, 1.97], [13.39, 2.15, 1.87], [13.55, 5.0, 13.4], [13.13, 9.06, 8.28]]}}, "density": {"method": "The volume that VASP's r²SCAN+rVV10 gave after the learned potential's quench.", "known_error": "It was about 4% under the measured density in 32 chalcogenide glasses and films.", "g_per_cm3": 3.44}, "thermal_conductivity": {"method": "Calculated by the harmonic theory of Allen and Feldman, in r²SCAN+rVV10 without spin, by our plane-wave PAW DFT code. That relaxed the cell's atoms again at its volume, to 0.003 eV/Å, and found its force constants by perturbation theory, at 420 eV and Γ. They were interpolated to 4×4×4 wavevectors. The long-ranged forces of the Born charges are left out in this cell, where the filled and empty levels at that k-point, which may be a defect's, lie within 0.5 eV, and the levels there are smeared by 0.05 eV. A mode's diffusivity sums its couplings to the others by the heat flux, and we gave that sum's delta function a Gaussian's standard deviation of 0.57 meV, which is four spacings of the lower half of the modes. The modes have Bose–Einstein statistics, and the structure is frozen at every temperature. Anharmonicity, the long free paths of sound waves, any electrons' heat and a film's interfaces are left out.", "known_error": "It usually reads low, and it failed its check on changes. For about 35 chalcogenide glasses and films at room temperature, it gave a median of about 0.75 of the measured value, and 0.6 to 1.15 for eight in ten. Most bulk selenides read about 0.7, as did Ge₂Sb₂Te₅, the best-measured film, while one laboratory's films and two Te-rich glasses mostly read high. It followed the changes among bulk Ge–Ga–Se glasses, but among like tellurides it did worse than assuming none. Other temperatures are unchecked, and many such glasses soften or crystallise below 600 K.", "at_300_k_w_per_m_k": 0.216, "along_x_y_and_z_at_300_k_w_per_m_k": [0.247, 0.214, 0.186], "by_temperature_w_per_m_k": {"100 K": 0.18, "150 K": 0.199, "200 K": 0.208, "250 K": 0.213, "300 K": 0.216, "400 K": 0.219, "500 K": 0.221, "600 K": 0.221}}, "run_times": ["r²SCAN+rVV10 relaxation, perturbation theory and Allen–Feldman sums in our DFT code (100 atoms): 1,995 s on 16 vCPUs (AMD EPYC)."]}